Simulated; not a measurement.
{"property": "binding of a point defect to a dislocation", "host": "BAs", "host_structure": "zinc-blende", "dislocation": "90° Shockley partial", "burgers_vector": "1/6⟨112⟩, 1.95 Å long", "line": "⟨110⟩", "glide_plane": "{111}", "core": "As core", "form": "glide set, with the double-period reconstruction", "defect": "In in place of B", "series": ["Substitutes for B, and its vacancy, at the 90° Shockley partial (As core; double period) in BAs, by defect", "In in place of B at the dislocations of BAs, by dislocation"], "definition": "The defect's energy in the perfect crystal less that at its best place found at the core, each over the same cell without it, so that a positive value means attraction. The defect is defined by the atoms added and removed, and may take any shape. The main value has the Fermi level 15% of the way up each method's own gap, which is about as near to the middle as the clean cores stay neutral in both r²SCAN and HSE06, and on each side the charge that HSE06 makes stable there, among those found. The cores' own bands keep their filling.", "cell": "A periodic cell of 576 atoms, 13.5 Å long along the line, has two straight dislocations of opposite sign, joined by a ribbon of intrinsic stacking fault. Each lies 17 Å from the nearest other, and the cell was strained to cancel its mean stress, except along the line. The two cores are chemically unlike, and can carry opposite charges, which shifts each one's electrostatic potential. One dislocation takes the defect.", "method": "Plane-wave PAW DFT in our DFT code, at 0 K, with no vibrations or spin–orbit coupling. Every run has a cutoff of 330 eV (the middle of its fade, and below the program's default for many elements), with our DFT code's larger frozen core for As, and Gaussian smearing of 0.01 eV. r²SCAN relaxed the structures, at its own lattice. The values in HSE06 and a dielectric-dependent r²SCAN hybrid (10.7% exact exchange, which is 1/ε∞ in r²SCAN) are single points on those. Each supercell's energy follows our DFT code's search for lower electronic states, magnetic ones included. The reference is a perfect supercell of 576 atoms with the same length along the line. Forces are under 0.02 eV/Å, at the k-point (¼, ¼, ¼). Charged cells have Kumagai and Oba's correction, with r²SCAN's static permittivity (a mean of 9.4), and the two cells are aligned by the potential at the atoms farthest from the cores. A charge counts only where our own test finds its carriers bound to the defect, and not spread through the cell or along a core. A carrier that only a hybrid's own relaxation would trap is missed.", "search": "At the core the learned potential PET-MAD made 65 relaxations, from unlike sites and from random leaps. At each charge of the main search another learned potential relaxed 45 starts. DFT relaxed 17 structures: the lowest of those and some sites picked for their strain or bonding, and at other charges its own lowest and some with a bond opened. The perfect crystal was searched likewise, with 3 in DFT.", "known_errors": "This kind of calculation missed its small check against measurements. In Si, r²SCAN binds neutral O 44% and neutral B 90% more strongly than measured, and neutral Au 53% more weakly, though measurements average over sites. A weaker check of sites, mostly against images of nitride alloys, passed with 9 of 10: in eight cases in GaN, AlN and diamond (four from one experiment) r²SCAN puts the solute on the observed side of the core, as its size alone would, and in GaN it picks the dislocation that gathers more Al, but not the one that gathers more Mg. Binding energies in other hosts, and the charge levels, are unchecked. In 15 repeats, a cell with 1.8 times the atoms changed r²SCAN's binding by 0.025 eV (3%) on average, and by up to 0.08 eV (20%) for a charged dopant in GaAs. In 5, a longer line changed it by 0.016 eV (1%) on average. In 29 random cases, two searches from different seeds, one twice as wide and neither with exchanges of atoms, gave main values within 0.05 eV in 25. For a vacancy and an interstitial in SiC they differed by 0.6 and 0.7 eV (19 and 66%). In 6 cases the energy at some charge differed by over 0.1 eV, so the other charges and the levels are less sure. On 67 bindings in 14 semiconductors, r²SCAN in VASP differed by 0.024 eV (2%) on average, and at most by 0.18 eV (43%), for Cu in InP. That leaves out five in which VASP ended in another spin state, and those in which it gave no value. In 58 tests of r²SCAN, PBEsol and RPBE on small cells, these settings gave forces within 0.5% of those at 600 eV with the default cores.", "charge": {"at_the_core": 0, "in_the_perfect_crystal": 0}, "binding_energy_eV": {"r²SCAN": 1.91, "HSE06": 1.93, "dielectric-dependent r²SCAN hybrid": 1.94}, "by_charge": {"+2": {"r²SCAN at the core": "leaves holes in a band", "r²SCAN in the perfect crystal": "leaves holes in a band"}, "0": {"r²SCAN at the core": "4 As at 2.46–2.50 Å, 0.0 μB", "r²SCAN in the perfect crystal": "4 As at 2.41–2.42 Å, 0.0 μB", "binding_eV": {"r²SCAN": 1.91, "HSE06": 1.93}}, "−2": {"r²SCAN at the core": "4 As at 2.47–2.52 Å, 0.0 μB, but not stable while the clean core is neutral, so the core itself may hold these carriers", "r²SCAN in the perfect crystal": "leaves electrons in a band"}, "−3": {"r²SCAN at the core": "4 As at 2.47–2.53 Å, 1.0 μB, but not stable while the clean core is neutral, so the core itself may hold these carriers", "r²SCAN in the perfect crystal": "not calculated"}}, "charge_levels": {"about": "Transitions between the charges that count, in eV above the perfect crystal's valence edge, so with no shallow, hydrogen-like ones. HSE06 has only the charges that r²SCAN makes stable, or nearly so, in or near its gap, at the core or in the crystal. The core's are given only within the window in which the clean core stays neutral, as judged by the clean array's bands and by opening a bond to trap two carriers. Here it's narrowed by a deeper trap, which separate runs found by relaxing a guest's charged form without the guest.", "r²SCAN": {"crystal's_gap": 1.4, "in_the_perfect_crystal": "none found", "window": [0.11, 0.23], "at_the_core": "none found", "binding_eV_with_the_Fermi_level_at_the_window's_ends": [1.91, 1.91]}, "HSE06": {"crystal's_gap": 1.84, "in_the_perfect_crystal": "none found", "window": [0.13, 0.6], "at_the_core": "none found", "binding_eV_with_the_Fermi_level_at_the_window's_ends": [1.93, 1.93]}}, "by_place": {"about": "r²SCAN's binding at each unlike place that it relaxed, with the charge 0 there and in the perfect crystal.", "columns": ["x from the core's middle (Å)", "y", "the clean site's volume (% over the crystal's)", "nearest atoms", "binding (eV)"], "rows": [[2.1, 2.6, 9.9, "4 As at 2.46–2.50 Å", 1.91], [-0.9, 2.7, 7.4, "4 As at 2.45–2.49 Å", 1.66], [-0.8, 2.7, 7.6, "4 As at 2.46–2.48 Å", 1.54], [-0.4, 0.1, 1.2, "4 As at 2.42–2.48 Å", 0.75], [9.1, 8.4, 0.3, "4 As at 2.42 Å", 0.06, "between the dislocations"], [-2.6, -2.7, -4.3, "4 As at 2.39–2.42 Å", -0.78]]}, "structures_in_r²SCAN": {"about": "Of the main states. Atoms are given in Å from the guest, with z along the line, and at the core y normal to {111}. The crystal's nearest neighbours are 2.07 Å apart. A Löwdin charge depends on its basis, and suits only a comparison of the two places.", "clean_core": {"period_ang": 6.77, "in_6.77_ang_of_line": {"rings_of_3_4_5_or_7_atoms": {"5": 4, "7": 8}, "atoms_without_their_four_usual_neighbours": {"As bonded to 1 As and 3 B": 4}}, "shortest_and_longest_bonds_ang": {"B–As": [2.02, 2.24], "As–As": [2.54, 2.55]}, "least_and_greatest_bond_angle_deg": [94, 134]}, "at_the_core": {"ang_from_the_core's_middle": 3.4, "side": "away from the extra half-plane (stretched)", "clean_site's_Voronoi_volume_percent_over_the_crystal's": 9.9, "clean_site's_neighbours": {"As": 4}, "nearest_atoms": "4 As at 2.46–2.50 Å", "ang_off_its_site": 0.14, "host_atoms_that_moved_over_0.3_bonds": 0, "Lowdin_charge_e": 0.14, "moment_added_to_the_cell_muB": 0.0, "atoms": ["In 0.00 0.00 0.00", "As 1.41 -0.62 1.93", "As 1.44 -0.64 -1.91", "As -2.39 -0.71 0.09", "As 0.07 2.49 0.01", "B 0.23 0.16 -3.42", "B -3.04 0.09 -1.69", "B 0.23 0.17 3.47", "B 1.56 -2.66 1.69", "As 0.76 -3.45 -0.14", "B -3.06 0.09 1.83", "B -0.93 3.01 -1.71", "B -0.93 3.00 1.74", "B 1.71 -2.68 -1.80", "B 2.09 3.02 0.00", "B 3.27 0.21 1.73", "B 3.28 0.22 -1.72"]}, "in_the_perfect_crystal": {"nearest_atoms": "4 As at 2.41–2.42 Å", "ang_off_its_site": 0.01, "host_atoms_that_moved_over_0.3_bonds": 0, "Lowdin_charge_e": 0.17, "moment_added_to_the_cell_muB": 0.0, "relaxation_volume_from_the_cell's_pressure_ang3": 24.1, "atoms": ["In 0.00 0.00 0.00", "As 1.15 -0.81 1.96", "As 1.15 -0.81 -1.96", "As -2.28 -0.81 0.00", "As 0.01 2.42 0.00", "B 0.02 -0.01 3.46", "B 0.02 -0.01 -3.46", "B -3.01 -0.01 1.73", "B -3.01 -0.01 -1.73", "B -0.99 2.84 1.73", "B -0.99 2.84 -1.73", "B -2.01 -2.84 0.00", "B 2.01 2.84 0.00", "B 1.02 -2.84 1.74", "B 3.02 -0.01 1.74", "B 3.02 -0.01 -1.74", "B 1.02 -2.84 -1.74"]}}, "run_times": ["r²SCAN relaxation of the host alone in the dipole's cell, with a search for lower electronic states, in our DFT code (576 atoms): 20 s on one H100.", "a search of a defect's sites and shapes, with the learned potential PET-MAD, 2 runs (576 atoms): 172 to 396 s each on 16 vCPUs (AMD EPYC, Intel Xeon).", "r²SCAN relaxation of the defect in the dipole's cell, with a search for lower electronic states, in our DFT code, 17 runs (576 atoms): 21 to 51 s each on one H100.", "relaxations with a learned potential, and not DFT, 7 runs (576 atoms): 3 to 14 s each on one shared H100.", "r²SCAN relaxation of the host after the guest has left, in the dipole's cell, with a search for lower electronic states, in our DFT code, 2 runs (576 atoms): 24 to 30 s each on one H100.", "HSE06 single point of the defect in the dipole's cell, with a search for lower electronic states, in our DFT code, 3 runs (576 atoms): 36 to 40 s each on one H100.", "HSE06 single point of the host alone in the dipole's cell, with a search for lower electronic states, in our DFT code (576 atoms): 34 s on one H100.", "r²SCAN relaxation of carriers that the clean core traps, in the dipole's cell, with a search for lower electronic states, in our DFT code, 2 runs (576 atoms): 22 s each on one H100.", "HSE06 single point of carriers that the clean core traps, in the dipole's cell, with a search for lower electronic states, in our DFT code (576 atoms): 34 s on one H100.", "dielectric-dependent r²SCAN hybrid single point of the defect in the dipole's cell, with a search for lower electronic states, in our DFT code (576 atoms): 44 s on one H100.", "dielectric-dependent r²SCAN hybrid single point of the host alone in the dipole's cell, with a search for lower electronic states, in our DFT code (576 atoms): 42 s on one H100.", "r²SCAN relaxation of the host alone in the perfect supercell, with a search for lower electronic states, in our DFT code (576 atoms): 20 s on one H100.", "r²SCAN relaxation of the defect in the perfect supercell, with a search for lower electronic states, in our DFT code, 3 runs (576 atoms): 20 to 25 s each on one H100.", "HSE06 single point of the defect in the perfect supercell, with a search for lower electronic states, in our DFT code (576 atoms): 36 s on one H100.", "HSE06 single point of the host alone in the perfect supercell, with a search for lower electronic states, in our DFT code (576 atoms): 38 s on one H100.", "dielectric-dependent r²SCAN hybrid single point of the defect in the perfect supercell, with a search for lower electronic states, in our DFT code (576 atoms): 53 s on one H100.", "dielectric-dependent r²SCAN hybrid single point of the host alone in the perfect supercell, with a search for lower electronic states, in our DFT code (576 atoms): 47 s on one H100."]}